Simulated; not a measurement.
{"formula": "Ag5BiSe4", "space_group": "Immm", "property": "orbital make-up of the electronic states", "method": {"name": "r²SCAN, with Löwdin's projections of the states", "program": "our DFT code", "known_error": "In our tests on 61 crystals, our DFT code and VASP agreed within 0.05 eV on a centre and 1 point on a share nine times in ten, but another choice of orbitals often changes a share by 10 to 60% of itself, and typically moves a centre by 0.1 eV, or by 0.3 for an early metal's d and 0.7 for a metal's p."}, "notes": ["Our DFT code projects the states on free atoms' orbitals, made orthogonal by Löwdin's method, and our own script averages over energy, so counts and shares are approximate.", "A shell's centre is the mean energy of the middle 80% of its filled states, over all its element's atoms, and its marks are the means around their 10% and 90% points. Its count includes its share of the bonds, so a formally empty shell has one too.", "Energies are from the valence-band top, and states are counted down to −12 eV, or −17 for Bi 6s, Bi 6p and Se 4p. A shell may have gaps between its marks, so its centre is a mean and needn't be a level. Weight in a distant band can pull a mark far out, and the centre too.", "The shares of the highest filled and the lowest empty state are means over any states that are degenerate with them. Those within 0.3 eV can differ, since a flatter band nearby can outweigh that state.", "These states are calculated without spin–orbit coupling, which would split Bi 6p and Se 4p, and could mix or swap the make-up of the band edges.", "The remaining notes are on the crystal's structure and ground state.", "The ground state's two gaps alone don't show whether spin–orbit coupling has inverted the bands.", "r²SCAN puts Cu's and Ag's filled d levels too high, so such a compound's gap is typically 0.6 to 1.1 eV too narrow, and can close.", "With spin–orbit coupling a gap in r²SCAN is usually too narrow, unless the bands are inverted, so it needn't be nearer the real one than the gap without."], "caution": "Some of these results are doubtful; see the notes after them.", "values": {"filled_shells": {"Ag 4d": {"electrons_per_atom": 9.9, "centre_eV": -3.96, "lower_mark_eV": -5.1, "upper_mark_eV": -2.5}, "Bi 6s": {"electrons_per_atom": 2.0, "centre_eV": -11.06, "lower_mark_eV": -14.2, "upper_mark_eV": -5.1}, "Bi 6p": {"electrons_per_atom": 2.3, "centre_eV": null, "lower_mark_eV": null, "upper_mark_eV": -1.6}, "Se 4p": {"electrons_per_atom": 4.8, "centre_eV": -3.25, "lower_mark_eV": -5.5, "upper_mark_eV": -0.9}}, "shares_within_0.3_eV_of_the_valence_band_top_percent": {"Se 4p": 69, "Ag 4d": 24, "Bi 6s": 2, "Bi 6p": 1, "the rest": 4}, "shares_within_0.3_eV_of_the_conduction_band_bottom_percent": {"Bi 6p": 46, "Se 4p": 9, "Ag 4d": 2, "the rest": 43}, "shares_of_the_highest_filled_state_percent": {"Se 4p": 73, "Ag 4d": 26, "the rest": 1}, "shares_of_the_lowest_empty_state_percent": {"Bi 6p": 54, "Ag 4d": 2, "Se 4p": 2, "the rest": 42}}, "structure": {"cell": {"a": 4.201, "b": 7.877, "c": 14.607}, "sites": [["Ag", "2a", 0, 0, 0], ["Ag", "8l", 0, 0.2334, 0.3161], ["Bi", "2d", 0.5, 0, 0.5], ["Se", "4h", 0, 0.2701, 0.5], ["Se", "4j", 0.5, 0, 0.2974]], "relaxed_in": "r²SCAN", "starting_structure": "a calculated one from the Alexandria database"}, "ground_state": {"method": "r²SCAN", "program": "our DFT code", "energy_above_hull_meV_per_atom": 65, "magnetic_order": "none"}, "notes_on_the_results": {"notes": ["Part of Bi 6p lies far down, among the s bands, which pull its lower mark down to −10.9 eV, and can pull its centre too, which comes out at −4.49 eV, so neither is given as a value.", "The rest of the states lies in shells that aren't named, such as most elements' outer s, or in no orbital, as between the atoms. At the conduction-band bottom it is so large that the named shells are a poor description. Most metals' empty p shells aren't projected on, so their neighbours' counts and shares take in part of that weight."]}, "run_times": {"this_property": ["Our DFT code, r²SCAN single point with density of states (10 atoms, 7×7×7 k-mesh, 14×14×14 k-mesh for the density of states): 55 s on 16 vCPUs (AMD EPYC)."]}}